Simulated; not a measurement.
{"formula": "GaAlSb2", "space_group": "P-4m2", "property": "vacancy", "of": {"defect": "Ga vacancy", "charge": 0}, "method": {"name": "r²SCAN+rVV10 supercell, relaxed in a fixed cell", "program": "dft", "known_error": "In 25 pure metals the vacancy's energy was 0.3 eV from the measured one on average and up to 1.1 eV off, and five vacancies other than O's in compounds with a gap were 0.2 to 1.1 eV too low; no alloy or metallic compound was checked, and of magnetic compounds only two oxides, whose O vacancies were 0.3 and 0.9 eV too high."}, "notes": ["It is in a supercell of 64 atoms that repeats every 12.3 Å.", "In the compound the chemical potential of Ga is at most its element's, and wherever it is lower, the vacancy costs less by as much.", "The search can miss a lower form, in which a neighbouring anion moves into the empty site. Our studies of charges, which also began from that form, put 8 of 47 such vacancies 0.3 to 1.2 eV lower when neutral.", "This functional tends to spread holes that may really be localised, with a distortion and a deep level, and no starting structure was made to localise a single one.", "Only the neutral defect was calculated, though in a crystal with a gap a charged one may cost less.", "The values leave out spin–orbit coupling.", "The remaining notes are on the crystal's structure and ground state.", "Without spin–orbit coupling, a narrow gap in r²SCAN+rVV10 of a compound of Sb, Te, Hg or Tl can be too wide as well as too narrow.", "With spin–orbit coupling a gap in r²SCAN+rVV10 is usually too narrow, so it needn't be nearer the real one than the gap without."], "caution": "Some of these results are doubtful; see the notes after them.", "structure": {"cell": {"a": 4.338, "c": 6.129}, "sites": [["Ga", "1a", 0, 0, 0], ["Al", "1c", 0.5, 0.5, 0.5], ["Sb", "2g", 0, 0.5, 0.2487]], "relaxed_in": "r²SCAN+rVV10", "starting_structure": "an ordered model of a disordered alloy, made by putting other elements into a structure from the Materials Project or the Crystallography Open Database and relaxing it with the learned potential PET-OMat"}, "values": {"formation_energy_with_its_atom_put_in_its_element_eV": 2.74, "the_same_with_no_atom_moved_eV": 3.07, "element_as": "α-Ga (space group Cmce)", "change_of_net_moment_muB": 0.8}, "ground_state": {"method": "r²SCAN+rVV10", "program": "dft", "energy_above_hull_meV_per_atom": 4, "magnetic_order": "none"}, "notes_on_the_results": {"notes": ["The energy with no atom moved is rough, since it adds the gain by relaxing as found on the relaxation's coarser k-points.", "Relaxing moves the nearest atoms: 4 Sb by 0.27 Å inwards.", "The crystal's gap in r²SCAN+rVV10 is 0.74 eV, and the vacancy leaves 3.0 holes in the valence band or near it. Electrons or holes crowd the band of so small a cell, and an estimate of that, 0.07 eV, has been taken off the energy.", "The final run's finer k-points raised the vacancy's energy by 0.12 eV, which is included. A learned potential (PET-OMat) gave DFT its first guess, and found no other low minimum by pushing the atoms around this vacancy. Two further starting structures for DFT had a new bond between two of the vacancy's anions. Those gave no clearly lower form."]}, "run_times": {"this_property": ["The learned potential PET-OMat, relaxations of a supercell with a vacancy (63 atoms, 1 defect position): 27 s on 16 vCPUs (Intel Xeon).", "r²SCAN+rVV10 relaxation in a fixed cell, 6 runs (9 k-points): from 33 s (63 atoms, 4 steps) to 2.3 min (63 atoms, spin-polarised, 4 steps) on 16 vCPUs (AMD EPYC), summing to 7.6 min.", "r²SCAN+rVV10 single point, 8 runs (63 atoms, spin-polarised): from 38 s (9 k-points) to 98 s (3×3×3 k-mesh) on 16 vCPUs (AMD EPYC), summing to 9.7 min.", "r²SCAN+rVV10 single point, 2 runs (4 atoms): 5 s (144 k-points) and 7 s (432 k-points) on 4 vCPUs.", "Together these used 4.7 vCPU-hours.", "Its runs, timed or not, include those on the perfect crystal, but not any shared ones behind its element's energy."]}}